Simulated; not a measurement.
{"material": "amorphous Ga₀.₆In₀.₄O₁.₅ on GaN", "family": "amorphous insulators on GaN and silicon carbide", "design": {"channel": "GaN", "host": "Ga", "guest": "In", "share": 0.4, "nitrogen": 0}, "what": "one periodic stack of amorphous Ga₀.₆In₀.₄O₁.₅ and GaN(0001), with two interfaces", "formula": "Ga150In20H18N120O84", "method": "Quenched from the melt with the learned potential PET-MAD, and partly relaxed in r²SCAN with the channel's inner planes held. The barriers use this stack's line-up, HSE06 edges for the channel, and dielectric-dependent PBE0 edges for the vibrating glass. The channel is two mirrored halves, whose backs are capped with hydrogen and face each other across a gap.", "check_against_measurements": {"summary": "Barriers for holes were compared with 18 photoemission values from three groups, mostly of simple oxides on GaN. A change of insulator within one group's values was 0.63 eV off, against 1.03 eV for predicting no change, but among the metal oxides alone it was hardly better than predicting no change. Barriers for electrons failed the same check (1.6 eV off, no better than no change), and oxynitrides, the interface's own dipole and the other properties are unchecked.", "properties": {"barrier for holes": {"bar": "missed, with an error in a change of 0.63 eV, where 0.5 was allowed and predicting no change gives 1.03", "least_change_taken_as_resolved": "0.65 eV"}}, "failed": {"barrier for electrons": "an error in a change of 1.63 eV, against a bar of 0.50 and 1.60 for predicting no change"}}, "known_limit": "Against 12 measured cases on GaN and SiC, ten of this method's conduction edges were within about 0.8 eV, as often high as low. MgO's was about 3 eV too low, and that of an oxide of Al and Ti 1.5 eV too high. So a change in the barrier for electrons between insulators was no better than predicting none.", "caveats": ["By our own rule, a cell is partly crystallised if its cations' strongest Bragg peak is over half a perfect crystal's. Glassy ones have 0.15 to 0.4 of it, and some lie between.", "The hybrid's gaps of these glasses can miss those of real films by about 2 eV either way. Silica's is 9.9 eV against a measured 8.9 (Afanas'ev and Stesmans, 2000), and MgO's barriers on GaN are 2.3 eV for holes and 0.1 for electrons, against a measured 1.2 and 2.8 (Supardan and colleagues, 2019)."], "against_photoemission": "This very pair wasn't compared. In the check's Ga₂O₃ on GaN, the insulator's conduction edge over the channel's valence edge is 0.38 eV below one group's measured value, and the barrier for holes is within 0.1 eV of one group's measured value. This design may miss by another amount.", "quench_ps": 13.8, "partly_crystallised": false, "strongest_bragg_peak_of_the_cations": 0.194, "barriers_ev": {"electrons": -1.112, "holes": 1.585}, "r2scan_gap_at_one_k_point_ev": 1.391, "largest_force_left_ev_angstrom": 0.083, "structure_from_learned_potential": {"lattice_angstrom": [[9.567, 5.524, 0.0], [-9.567, 5.524, 0.0], [0.0, 0.0, 47.786]], "sites_fractional": [["Ga", 0.001, 0.4959, 0.5863], ["Ga", 0.1671, 0.8304, 0.5871], ["Ga", 0.9996, 0.9972, 0.5876], ["Ga", 0.1635, 0.3322, 0.5879], ["Ga", 0.3428, 0.6687, 0.5889], ["Ga", 0.3313, 0.1667, 0.5882], ["Ga", 0.4956, 0.4943, 0.5878], ["Ga", 0.6669, 0.8293, 0.586], ["Ga", 0.5001, 0.0011, 0.5851], ["Ga", 0.6667, 0.3324, 0.5877], ["Ga", 0.8316, 0.6605, 0.5871], ["Ga", 0.8323, 0.161, 0.5849], ["N", 0.1712, 0.6644, 0.5748], ["N", 0.3307, 0.0006, 0.5738], ["N", 0.1651, 0.1652, 0.5744], ["N", 0.3307, 0.4961, 0.5742], ["N", 0.5043, 0.8362, 0.5725], ["N", 0.4985, 0.3287, 0.5739], ["N", 0.6643, 0.6608, 0.574], ["N", 0.8343, 0.9943, 0.5727], ["N", 0.6678, 0.1682, 0.5733], ["N", 0.8339, 0.497, 0.5733], ["N", 0.9984, 0.8298, 0.5742], ["N", 0.9996, 0.33, 0.5727], ["Ga", 0.168, 0.6664, 0.5335], ["Ga", 0.3327, 0.0005, 0.533], ["Ga", 0.1666, 0.1667, 0.5334], ["Ga", 0.3329, 0.4996, 0.5335], ["Ga", 0.5004, 0.8333, 0.5325], ["Ga", 0.4997, 0.3326, 0.5332], ["Ga", 0.6662, 0.6655, 0.5331], ["Ga", 0.8336, 0.9989, 0.5325], ["Ga", 0.6669, 0.1674, 0.5326], ["Ga", 0.8332, 0.4993, 0.5329], ["Ga", 0.9997, 0.833, 0.5332], ["Ga", 0.0005, 0.3332, 0.5326], ["N", 0.0, 0.5, 0.5194], ["N", 0.1667, 0.8333, 0.5194], ["N", 0.0, 0.0, 0.5194], ["N", 0.1667, 0.3333, 0.5194], ["N", 0.3333, 0.6667, 0.5194], ["N", 0.3333, 0.1667, 0.5194], ["N", 0.5, 0.5, 0.5194], ["N", 0.6667, 0.8333, 0.5194], ["N", 0.5, 0.0, 0.5194], ["N", 0.6667, 0.3333, 0.5194], ["N", 0.8333, 0.6667, 0.5194], ["N", 0.8333, 0.1667, 0.5194], ["Ga", 0.0, 0.5, 0.4784], ["Ga", 0.1667, 0.8333, 0.4784], ["Ga", 0.0, 0.0, 0.4784], ["Ga", 0.1667, 0.3333, 0.4784], ["Ga", 0.3333, 0.6667, 0.4784], ["Ga", 0.3333, 0.1667, 0.4784], ["Ga", 0.5, 0.5, 0.4784], ["Ga", 0.6667, 0.8333, 0.4784], ["Ga", 0.5, 0.0, 0.4784], ["Ga", 0.6667, 0.3333, 0.4784], ["Ga", 0.8333, 0.6667, 0.4784], ["Ga", 0.8333, 0.1667, 0.4784], ["N", 0.1667, 0.6667, 0.4651], ["N", 0.3333, 1.0, 0.4651], ["N", 0.1667, 0.1667, 0.4651], ["N", 0.3333, 0.5, 0.4651], ["N", 0.5, 0.8333, 0.4651], ["N", 0.5, 0.3333, 0.4651], ["N", 0.6667, 0.6667, 0.4651], ["N", 0.8333, 1.0, 0.4651], ["N", 0.6667, 0.1667, 0.4651], ["N", 0.8333, 0.5, 0.4651], ["N", 0.0, 0.8333, 0.4651], ["N", 1.0, 0.3333, 0.4651], ["Ga", 0.1667, 0.6667, 0.4241], ["Ga", 0.3333, 1.0, 0.4241], ["Ga", 0.1667, 0.1667, 0.4241], ["Ga", 0.3333, 0.5, 0.4241], ["Ga", 0.5, 0.8333, 0.4241], ["Ga", 0.5, 0.3333, 0.4241], ["Ga", 0.6667, 0.6667, 0.4241], ["Ga", 0.8333, 1.0, 0.4241], ["Ga", 0.6667, 0.1667, 0.4241], ["Ga", 0.8333, 0.5, 0.4241], ["Ga", 0.0, 0.8333, 0.4241], ["Ga", 1.0, 0.3333, 0.4241], ["N", 0.0, 0.5, 0.4107], ["N", 0.1667, 0.8333, 0.4107], ["N", 0.0, 0.0, 0.4107], ["N", 0.1667, 0.3333, 0.4107], ["N", 0.3333, 0.6667, 0.4107], ["N", 0.3333, 0.1667, 0.4107], ["N", 0.5, 0.5, 0.4107], ["N", 0.6667, 0.8333, 0.4107], ["N", 0.5, 0.0, 0.4107], ["N", 0.6667, 0.3333, 0.4107], ["N", 0.8333, 0.6667, 0.4107], ["N", 0.8333, 0.1667, 0.4107], ["Ga", 0.0, 0.5, 0.3697], ["Ga", 0.1667, 0.8333, 0.3697], ["Ga", 0.0, 0.0, 0.3697], ["Ga", 0.1667, 0.3333, 0.3697], ["Ga", 0.3333, 0.6667, 0.3697], ["Ga", 0.3333, 0.1667, 0.3697], ["Ga", 0.5, 0.5, 0.3697], ["Ga", 0.6667, 0.8333, 0.3697], ["Ga", 0.5, 0.0, 0.3697], ["Ga", 0.6667, 0.3333, 0.3697], ["Ga", 0.8333, 0.6667, 0.3697], ["Ga", 0.8333, 0.1667, 0.3697], ["N", 0.1667, 0.6667, 0.3564], ["N", 0.3333, 1.0, 0.3564], ["N", 0.1667, 0.1667, 0.3564], ["N", 0.3333, 0.5, 0.3564], ["N", 0.5, 0.8333, 0.3564], ["N", 0.5, 0.3333, 0.3564], ["N", 0.6667, 0.6667, 0.3564], ["N", 0.8333, 1.0, 0.3564], ["N", 0.6667, 0.1667, 0.3564], ["N", 0.8333, 0.5, 0.3564], ["N", 0.0, 0.8333, 0.3564], ["N", 1.0, 0.3333, 0.3564], ["H", 0.3333, 1.0, 0.335], ["H", 0.1667, 0.1667, 0.335], ["H", 0.3333, 0.5, 0.335], ["H", 0.5, 0.8333, 0.335], ["H", 0.6667, 0.6667, 0.335], ["H", 0.6667, 0.1667, 0.335], ["H", 0.8333, 0.5, 0.335], ["H", 0.0, 0.8333, 0.335], ["H", 1.0, 0.3333, 0.335], ["Ga", 0.0039, 0.5008, 0.9987], ["Ga", 0.1672, 0.8302, 0.9995], ["Ga", 0.0008, 0.9995, 0.0003], ["Ga", 0.1708, 0.3344, 0.001], ["Ga", 0.3324, 0.6638, 0.002], ["Ga", 0.3365, 0.1605, 0.9987], ["Ga", 0.4991, 0.4978, 0.9995], ["Ga", 0.6706, 0.8303, 0.0002], ["Ga", 0.5027, 0.9961, 0.0016], ["Ga", 0.6702, 0.3314, 0.9985], ["Ga", 0.8363, 0.666, 0.9993], ["Ga", 0.8347, 0.1643, 0.9981], ["N", 0.1656, 0.6652, 0.014], ["N", 0.3337, 0.9956, 0.0137], ["N", 0.1716, 0.1661, 0.0129], ["N", 0.3359, 0.4992, 0.0146], ["N", 0.5027, 0.829, 0.0141], ["N", 0.5016, 0.3286, 0.0124], ["N", 0.6696, 0.6637, 0.0135], ["N", 0.8344, 0.0002, 0.0135], ["N", 0.6698, 0.1662, 0.0128], ["N", 0.8365, 0.4985, 0.0128], ["N", 0.0014, 0.8322, 0.013], ["N", 0.0004, 0.3322, 0.0126], ["Ga", 0.166, 0.6663, 0.0544], ["Ga", 0.333, 0.9995, 0.0542], ["Ga", 0.1678, 0.1667, 0.0539], ["Ga", 0.3341, 0.4999, 0.0547], ["Ga", 0.5007, 0.8328, 0.0545], ["Ga", 0.5003, 0.3325, 0.0534], ["Ga", 0.6672, 0.6662, 0.054], ["Ga", 0.8333, 0.0004, 0.054], ["Ga", 0.6677, 0.1674, 0.0538], ["Ga", 0.8338, 0.4998, 0.0536], ["Ga", 1.0, 0.8329, 0.0539], ["Ga", 0.9997, 0.3332, 0.0536], ["N", 0.0, 0.5, 0.0677], ["N", 0.1667, 0.8333, 0.0677], ["N", 0.0, 0.0, 0.0677], ["N", 0.1667, 0.3333, 0.0677], ["N", 0.3333, 0.6667, 0.0677], ["N", 0.3333, 0.1667, 0.0677], ["N", 0.5, 0.5, 0.0677], ["N", 0.6667, 0.8333, 0.0677], ["N", 0.5, 0.0, 0.0677], ["N", 0.6667, 0.3333, 0.0677], ["N", 0.8333, 0.6667, 0.0677], ["N", 0.8333, 0.1667, 0.0677], ["Ga", 0.0, 0.5, 0.1087], ["Ga", 0.1667, 0.8333, 0.1087], ["Ga", 0.0, 0.0, 0.1087], ["Ga", 0.1667, 0.3333, 0.1087], ["Ga", 0.3333, 0.6667, 0.1087], ["Ga", 0.3333, 0.1667, 0.1087], ["Ga", 0.5, 0.5, 0.1087], ["Ga", 0.6667, 0.8333, 0.1087], ["Ga", 0.5, 0.0, 0.1087], ["Ga", 0.6667, 0.3333, 0.1087], ["Ga", 0.8333, 0.6667, 0.1087], ["Ga", 0.8333, 0.1667, 0.1087], ["N", 0.1667, 0.6667, 0.1221], ["N", 0.3333, 1.0, 0.1221], ["N", 0.1667, 0.1667, 0.1221], ["N", 0.3333, 0.5, 0.1221], ["N", 0.5, 0.8333, 0.1221], ["N", 0.5, 0.3333, 0.1221], ["N", 0.6667, 0.6667, 0.1221], ["N", 0.8333, 1.0, 0.1221], ["N", 0.6667, 0.1667, 0.1221], ["N", 0.8333, 0.5, 0.1221], ["N", 0.0, 0.8333, 0.1221], ["N", 1.0, 0.3333, 0.1221], ["Ga", 0.1667, 0.6667, 0.163], ["Ga", 0.3333, 1.0, 0.163], ["Ga", 0.1667, 0.1667, 0.163], ["Ga", 0.3333, 0.5, 0.163], ["Ga", 0.5, 0.8333, 0.163], ["Ga", 0.5, 0.3333, 0.163], ["Ga", 0.6667, 0.6667, 0.163], ["Ga", 0.8333, 1.0, 0.163], ["Ga", 0.6667, 0.1667, 0.163], ["Ga", 0.8333, 0.5, 0.163], ["Ga", 0.0, 0.8333, 0.163], ["Ga", 1.0, 0.3333, 0.163], ["N", 0.0, 0.5, 0.1764], ["N", 0.1667, 0.8333, 0.1764], ["N", 0.0, 0.0, 0.1764], ["N", 0.1667, 0.3333, 0.1764], ["N", 0.3333, 0.6667, 0.1764], ["N", 0.3333, 0.1667, 0.1764], ["N", 0.5, 0.5, 0.1764], ["N", 0.6667, 0.8333, 0.1764], ["N", 0.5, 0.0, 0.1764], ["N", 0.6667, 0.3333, 0.1764], ["N", 0.8333, 0.6667, 0.1764], ["N", 0.8333, 0.1667, 0.1764], ["Ga", 0.0, 0.5, 0.2174], ["Ga", 0.1667, 0.8333, 0.2174], ["Ga", 0.0, 0.0, 0.2174], ["Ga", 0.1667, 0.3333, 0.2174], ["Ga", 0.3333, 0.6667, 0.2174], ["Ga", 0.3333, 0.1667, 0.2174], ["Ga", 0.5, 0.5, 0.2174], ["Ga", 0.6667, 0.8333, 0.2174], ["Ga", 0.5, 0.0, 0.2174], ["Ga", 0.6667, 0.3333, 0.2174], ["Ga", 0.8333, 0.6667, 0.2174], ["Ga", 0.8333, 0.1667, 0.2174], ["N", 0.1667, 0.6667, 0.2308], ["N", 0.3333, 1.0, 0.2308], ["N", 0.1667, 0.1667, 0.2308], ["N", 0.3333, 0.5, 0.2308], ["N", 0.5, 0.8333, 0.2308], ["N", 0.5, 0.3333, 0.2308], ["N", 0.6667, 0.6667, 0.2308], ["N", 0.8333, 1.0, 0.2308], ["N", 0.6667, 0.1667, 0.2308], ["N", 0.8333, 0.5, 0.2308], ["N", 0.0, 0.8333, 0.2308], ["N", 1.0, 0.3333, 0.2308], ["H", 0.3333, 1.0, 0.2521], ["H", 0.1667, 0.1667, 0.2521], ["H", 0.3333, 0.5, 0.2521], ["H", 0.5, 0.8333, 0.2521], ["H", 0.6667, 0.6667, 0.2521], ["H", 0.6667, 0.1667, 0.2521], ["H", 0.8333, 0.5, 0.2521], ["H", 0.0, 0.8333, 0.2521], ["H", 1.0, 0.3333, 0.2521], ["O", 0.4909, 0.9273, 0.8621], ["In", 0.3438, 0.3581, 0.758], ["In", 0.6373, 0.6491, 0.6504], ["O", 0.6805, 0.2218, 0.8971], ["O", 0.9738, 0.1514, 0.6672], ["O", 0.9992, 0.0128, 0.9624], ["O", 0.6571, 0.6101, 0.8161], ["O", 0.5, 0.3933, 0.8639], ["O", 0.4974, 0.2989, 0.7704], ["O", 0.5205, 0.6646, 0.8687], ["O", 0.0224, 0.5099, 0.959], ["O", 0.4145, 0.6887, 0.6237], ["In", 0.618, 0.7387, 0.7765], ["O", 0.3838, 0.0136, 0.8092], ["In", 0.0036, 0.8076, 0.6505], ["O", 0.895, 0.4861, 0.9047], ["O", 0.5295, 0.6685, 0.6907], ["Ga", 0.0428, 0.1533, 0.7042], ["O", 0.1734, 0.1614, 0.7368], ["In", 0.1579, 0.1773, 0.8782], ["Ga", 0.0781, 0.6169, 0.8077], ["O", 0.4936, 0.998, 0.6232], ["O", 0.2083, 0.4612, 0.753], ["In", 0.659, 0.1505, 0.6819], ["O", 0.9069, 0.5607, 0.7933], ["In", 0.0019, 0.675, 0.9347], ["O", 0.6754, 0.8335, 0.9618], ["Ga", 0.0164, 0.3835, 0.7456], ["Ga", 0.5192, 0.8595, 0.6404], ["Ga", 0.7902, 0.5473, 0.8199], ["O", 0.754, 0.6105, 0.7194], ["In", 0.0167, 0.9698, 0.7552], ["Ga", 0.5701, 0.0321, 0.8954], ["O", 0.9613, 0.3992, 0.8353], ["O", 0.0204, 0.197, 0.8139], ["Ga", 0.5577, 0.5319, 0.7105], ["In", 0.3712, 0.7308, 0.88], ["O", 0.6988, 0.3075, 0.7153], ["O", 0.1184, 0.7719, 0.8318], ["O", 0.6919, 0.1231, 0.8156], ["O", 0.3429, 0.3833, 0.8055], ["In", 0.5704, 0.2022, 0.7969], ["O", 0.3079, 0.766, 0.7251], ["O", 0.9787, 0.4623, 0.6244], ["O", 0.1672, 0.8341, 0.6254], ["O", 0.5079, 0.4959, 0.9618], ["O", 0.9441, 0.2264, 0.7228], ["O", 0.3849, 0.0667, 0.7269], ["Ga", 0.1853, 0.3817, 0.8218], ["O", 0.3955, 0.8393, 0.6697], ["O", 0.589, 0.9614, 0.7181], ["O", 0.2106, 0.553, 0.807], ["Ga", 0.0378, 0.7074, 0.8686], ["O", 0.9158, 0.968, 0.7173], ["O", 0.5067, 0.5758, 0.7491], ["In", 0.5107, 0.9257, 0.8189], ["Ga", 0.6621, 0.5007, 0.9483], ["O", 0.1705, 0.7106, 0.7729], ["O", 0.3236, 0.1809, 0.6283], ["In", 0.8354, 0.9968, 0.9363], ["O", 0.59, 0.1076, 0.7598], ["O", 0.056, 0.8002, 0.9002], ["O", 0.8353, 0.652, 0.9602], ["In", 0.3335, 0.9767, 0.6511], ["O", 0.072, 0.9612, 0.7954], ["Ga", 0.9874, 0.0172, 0.8233], ["O", 0.175, 0.9621, 0.6775], ["Ga", 0.5013, 0.4268, 0.8269], ["O", 0.4872, 0.9753, 0.9637], ["O", 0.5007, 0.4756, 0.6257], ["O", 0.8021, 0.93, 0.7692], ["O", 0.0077, 0.0001, 0.6276], ["O", 0.0116, 0.0859, 0.9092], ["O", 0.83, 0.163, 0.959], ["Ga", 0.4432, 0.9405, 0.7431], ["O", 0.6356, 0.3657, 0.8238], ["O", 0.4579, 0.8129, 0.7711], ["In", 0.698, 0.4142, 0.8815], ["Ga", 0.2918, 0.6381, 0.7706], ["In", 0.0341, 0.422, 0.877], ["Ga", 0.5072, 0.3282, 0.6472], ["Ga", 0.8316, 0.9931, 0.6473], ["O", 0.1852, 0.3649, 0.86], ["O", 0.2156, 0.22, 0.6826], ["O", 0.0314, 0.8132, 0.7299], ["O", 0.6913, 0.8349, 0.6253], ["O", 0.8385, 0.8939, 0.8425], ["O", 0.3923, 0.916, 0.9132], ["In", 0.1719, 0.1749, 0.9415], ["Ga", 0.8313, 0.4934, 0.7068], ["O", 0.136, 0.3146, 0.6268], ["O", 0.8389, 0.1402, 0.6224], ["O", 0.6516, 0.9369, 0.9118], ["O", 0.5612, 0.7759, 0.8155], ["O", 0.4421, 0.3384, 0.7192], ["In", 0.7676, 0.0816, 0.7485], ["Ga", 0.9624, 0.297, 0.6431], ["O", 0.8873, 0.2769, 0.7731], ["O", 0.1614, 0.6342, 0.8711], ["O", 0.3064, 0.2801, 0.9082], ["O", 0.1519, 0.0576, 0.8443], ["Ga", 0.3359, 0.9711, 0.946], ["Ga", 0.1184, 0.7111, 0.7359], ["Ga", 0.8775, 0.7905, 0.7065], ["O", 0.3201, 0.1233, 0.9595], ["O", 0.0548, 0.3684, 0.9168], ["Ga", 0.2039, 0.9554, 0.8201], ["O", 0.6913, 0.3529, 0.9595], ["O", 0.9913, 0.5227, 0.728], ["O", 0.9168, 0.6023, 0.6751], ["Ga", 0.6625, 0.7494, 0.8431], ["O", 0.6434, 0.5164, 0.911], ["O", 0.3179, 0.656, 0.9637], ["Ga", 0.4625, 0.7884, 0.6994], ["Ga", 0.8794, 0.2481, 0.8117], ["In", 0.845, 0.3261, 0.9348], ["O", 0.3538, 0.6021, 0.9145], ["In", 0.4947, 0.8048, 0.9419], ["Ga", 0.5364, 0.2467, 0.7363], ["O", 0.6654, 0.3446, 0.6268], ["O", 0.8518, 0.5868, 0.8561], ["O", 0.8348, 0.8175, 0.6696], ["O", 0.6715, 0.9802, 0.6649], ["O", 0.189, 0.3491, 0.9627], ["Ga", 0.1918, 0.4958, 0.9423], ["Ga", 0.2936, 0.1264, 0.7018], ["Ga", 0.1537, 0.173, 0.6454], ["In", 0.4506, 0.4885, 0.8976], ["O", 0.8342, 0.6424, 0.6259], ["Ga", 0.8386, 0.4767, 0.6445], ["O", 0.8419, 0.3265, 0.6674], ["O", 0.6021, 0.4731, 0.6742], ["O", 0.1687, 0.8273, 0.9603], ["O", 0.4745, 0.1704, 0.672]]}, "structure_after_r2scan": {"lattice_angstrom": [[9.567, 5.524, 0.0], [-9.567, 5.524, 0.0], [0.0, 0.0, 47.786]], "sites_fractional": [["Ga", 0.0, 0.4976, 0.5865], ["Ga", 0.1644, 0.8303, 0.5861], ["Ga", 0.9991, 0.9995, 0.5879], ["Ga", 0.1633, 0.3347, 0.5881], ["Ga", 0.3422, 0.6703, 0.5892], ["Ga", 0.3301, 0.1688, 0.588], ["Ga", 0.4952, 0.4961, 0.5876], ["Ga", 0.6669, 0.8319, 0.586], ["Ga", 0.5004, 0.0025, 0.5844], ["Ga", 0.6654, 0.3337, 0.5877], ["Ga", 0.8303, 0.6625, 0.5869], ["Ga", 0.832, 0.1628, 0.5852], ["N", 0.1701, 0.665, 0.5747], ["N", 0.3302, 0.0021, 0.5739], ["N", 0.1643, 0.1671, 0.5746], ["N", 0.3305, 0.4984, 0.5743], ["N", 0.5041, 0.837, 0.5726], ["N", 0.4977, 0.3303, 0.574], ["N", 0.6635, 0.663, 0.5741], ["N", 0.8342, 0.9963, 0.573], ["N", 0.6682, 0.1704, 0.5733], ["N", 0.8328, 0.4985, 0.5736], ["N", 0.9967, 0.8319, 0.5741], ["N", 0.999, 0.3318, 0.573], ["Ga", 0.1679, 0.6661, 0.5334], ["Ga", 0.3327, 0.0009, 0.5328], ["Ga", 0.1664, 0.167, 0.5333], ["Ga", 0.3327, 0.4999, 0.5334], ["Ga", 0.5003, 0.8332, 0.5324], ["Ga", 0.4997, 0.3328, 0.5331], ["Ga", 0.6661, 0.666, 0.533], ["Ga", 0.8336, 0.9992, 0.5325], ["Ga", 0.6673, 0.168, 0.5326], ["Ga", 0.8332, 0.4996, 0.5329], ["Ga", 0.9992, 0.8333, 0.533], ["Ga", 0.0006, 0.3335, 0.5326], ["N", 0.0, 0.5, 0.5194], ["N", 0.1667, 0.8333, 0.5194], ["N", 0.0, 0.0, 0.5194], ["N", 0.1667, 0.3333, 0.5194], ["N", 0.3333, 0.6667, 0.5194], ["N", 0.3333, 0.1667, 0.5194], ["N", 0.5, 0.5, 0.5194], ["N", 0.6667, 0.8333, 0.5194], ["N", 0.5, 0.0, 0.5194], ["N", 0.6667, 0.3333, 0.5194], ["N", 0.8333, 0.6667, 0.5194], ["N", 0.8333, 0.1667, 0.5194], ["Ga", 0.0, 0.5, 0.4784], ["Ga", 0.1667, 0.8333, 0.4784], ["Ga", 0.0, 0.0, 0.4784], ["Ga", 0.1667, 0.3333, 0.4784], ["Ga", 0.3333, 0.6667, 0.4784], ["Ga", 0.3333, 0.1667, 0.4784], ["Ga", 0.5, 0.5, 0.4784], ["Ga", 0.6667, 0.8333, 0.4784], ["Ga", 0.5, 0.0, 0.4784], ["Ga", 0.6667, 0.3333, 0.4784], ["Ga", 0.8333, 0.6667, 0.4784], ["Ga", 0.8333, 0.1667, 0.4784], ["N", 0.1667, 0.6667, 0.4651], ["N", 0.3333, 1.0, 0.4651], ["N", 0.1667, 0.1667, 0.4651], ["N", 0.3333, 0.5, 0.4651], ["N", 0.5, 0.8333, 0.4651], ["N", 0.5, 0.3333, 0.4651], ["N", 0.6667, 0.6667, 0.4651], ["N", 0.8333, 1.0, 0.4651], ["N", 0.6667, 0.1667, 0.4651], ["N", 0.8333, 0.5, 0.4651], ["N", 0.0, 0.8333, 0.4651], ["N", 1.0, 0.3333, 0.4651], ["Ga", 0.1667, 0.6667, 0.4241], ["Ga", 0.3333, 1.0, 0.4241], ["Ga", 0.1667, 0.1667, 0.4241], ["Ga", 0.3333, 0.5, 0.4241], ["Ga", 0.5, 0.8333, 0.4241], ["Ga", 0.5, 0.3333, 0.4241], ["Ga", 0.6667, 0.6667, 0.4241], ["Ga", 0.8333, 1.0, 0.4241], ["Ga", 0.6667, 0.1667, 0.4241], ["Ga", 0.8333, 0.5, 0.4241], ["Ga", 0.0, 0.8333, 0.4241], ["Ga", 1.0, 0.3333, 0.4241], ["N", 0.0, 0.5, 0.4107], ["N", 0.1667, 0.8333, 0.4107], ["N", 0.0, 0.0, 0.4107], ["N", 0.1667, 0.3333, 0.4107], ["N", 0.3333, 0.6667, 0.4107], ["N", 0.3333, 0.1667, 0.4107], ["N", 0.5, 0.5, 0.4107], ["N", 0.6667, 0.8333, 0.4107], ["N", 0.5, 0.0, 0.4107], ["N", 0.6667, 0.3333, 0.4107], ["N", 0.8333, 0.6667, 0.4107], ["N", 0.8333, 0.1667, 0.4107], ["Ga", 0.0, 0.5, 0.3697], ["Ga", 0.1667, 0.8333, 0.3697], ["Ga", 0.0, 0.0, 0.3697], ["Ga", 0.1667, 0.3333, 0.3697], ["Ga", 0.3333, 0.6667, 0.3697], ["Ga", 0.3333, 0.1667, 0.3697], ["Ga", 0.5, 0.5, 0.3697], ["Ga", 0.6667, 0.8333, 0.3697], ["Ga", 0.5, 0.0, 0.3697], ["Ga", 0.6667, 0.3333, 0.3697], ["Ga", 0.8333, 0.6667, 0.3697], ["Ga", 0.8333, 0.1667, 0.3697], ["N", 0.1667, 0.6667, 0.3564], ["N", 0.3333, 1.0, 0.3564], ["N", 0.1667, 0.1667, 0.3564], ["N", 0.3333, 0.5, 0.3564], ["N", 0.5, 0.8333, 0.3564], ["N", 0.5, 0.3333, 0.3564], ["N", 0.6667, 0.6667, 0.3564], ["N", 0.8333, 1.0, 0.3564], ["N", 0.6667, 0.1667, 0.3564], ["N", 0.8333, 0.5, 0.3564], ["N", 0.0, 0.8333, 0.3564], ["N", 1.0, 0.3333, 0.3564], ["H", 0.3333, 1.0, 0.335], ["H", 0.1667, 0.1667, 0.335], ["H", 0.3333, 0.5, 0.335], ["H", 0.5, 0.8333, 0.335], ["H", 0.6667, 0.6667, 0.335], ["H", 0.6667, 0.1667, 0.335], ["H", 0.8333, 0.5, 0.335], ["H", 0.0, 0.8333, 0.335], ["H", 1.0, 0.3333, 0.335], ["Ga", 0.0029, 0.504, 0.9992], ["Ga", 0.1663, 0.8327, 0.0], ["Ga", 0.9995, 0.0019, 0.0001], ["Ga", 0.1692, 0.3375, 0.0011], ["Ga", 0.3318, 0.6665, 0.0024], ["Ga", 0.3348, 0.1638, 0.999], ["Ga", 0.4976, 0.5004, 0.0], ["Ga", 0.6698, 0.8333, 0.0002], ["Ga", 0.5012, 0.9989, 0.0019], ["Ga", 0.669, 0.3343, 0.9988], ["Ga", 0.8349, 0.6682, 0.0], ["Ga", 0.8341, 0.168, 0.9984], ["N", 0.165, 0.6678, 0.0143], ["N", 0.3325, 0.9987, 0.0138], ["N", 0.1701, 0.1688, 0.0127], ["N", 0.3345, 0.5013, 0.0147], ["N", 0.5023, 0.8322, 0.0141], ["N", 0.5005, 0.3312, 0.0125], ["N", 0.6685, 0.6667, 0.0135], ["N", 0.8337, 0.003, 0.0134], ["N", 0.6686, 0.1687, 0.0128], ["N", 0.8355, 0.5009, 0.0131], ["N", 0.0006, 0.835, 0.013], ["N", 0.9996, 0.3352, 0.0127], ["Ga", 0.1658, 0.6666, 0.0546], ["Ga", 0.3328, 0.9999, 0.0544], ["Ga", 0.1675, 0.167, 0.0539], ["Ga", 0.3339, 0.5, 0.0549], ["Ga", 0.5007, 0.8331, 0.0546], ["Ga", 0.5001, 0.3328, 0.0536], ["Ga", 0.667, 0.6668, 0.0541], ["Ga", 0.8332, 0.0008, 0.0541], ["Ga", 0.6676, 0.1677, 0.0539], ["Ga", 0.8337, 0.5001, 0.0539], ["Ga", 0.9999, 0.8334, 0.054], ["Ga", 0.9995, 0.3336, 0.0538], ["N", 0.0, 0.5, 0.0677], ["N", 0.1667, 0.8333, 0.0677], ["N", 0.0, 0.0, 0.0677], ["N", 0.1667, 0.3333, 0.0677], ["N", 0.3333, 0.6667, 0.0677], ["N", 0.3333, 0.1667, 0.0677], ["N", 0.5, 0.5, 0.0677], ["N", 0.6667, 0.8333, 0.0677], ["N", 0.5, 0.0, 0.0677], ["N", 0.6667, 0.3333, 0.0677], ["N", 0.8333, 0.6667, 0.0677], ["N", 0.8333, 0.1667, 0.0677], ["Ga", 0.0, 0.5, 0.1087], ["Ga", 0.1667, 0.8333, 0.1087], ["Ga", 0.0, 0.0, 0.1087], ["Ga", 0.1667, 0.3333, 0.1087], ["Ga", 0.3333, 0.6667, 0.1087], ["Ga", 0.3333, 0.1667, 0.1087], ["Ga", 0.5, 0.5, 0.1087], ["Ga", 0.6667, 0.8333, 0.1087], ["Ga", 0.5, 0.0, 0.1087], ["Ga", 0.6667, 0.3333, 0.1087], ["Ga", 0.8333, 0.6667, 0.1087], ["Ga", 0.8333, 0.1667, 0.1087], ["N", 0.1667, 0.6667, 0.1221], ["N", 0.3333, 1.0, 0.1221], ["N", 0.1667, 0.1667, 0.1221], ["N", 0.3333, 0.5, 0.1221], ["N", 0.5, 0.8333, 0.1221], ["N", 0.5, 0.3333, 0.1221], ["N", 0.6667, 0.6667, 0.1221], ["N", 0.8333, 1.0, 0.1221], ["N", 0.6667, 0.1667, 0.1221], ["N", 0.8333, 0.5, 0.1221], ["N", 0.0, 0.8333, 0.1221], ["N", 1.0, 0.3333, 0.1221], ["Ga", 0.1667, 0.6667, 0.163], ["Ga", 0.3333, 1.0, 0.163], ["Ga", 0.1667, 0.1667, 0.163], ["Ga", 0.3333, 0.5, 0.163], ["Ga", 0.5, 0.8333, 0.163], ["Ga", 0.5, 0.3333, 0.163], ["Ga", 0.6667, 0.6667, 0.163], ["Ga", 0.8333, 1.0, 0.163], ["Ga", 0.6667, 0.1667, 0.163], ["Ga", 0.8333, 0.5, 0.163], ["Ga", 0.0, 0.8333, 0.163], ["Ga", 1.0, 0.3333, 0.163], ["N", 0.0, 0.5, 0.1764], ["N", 0.1667, 0.8333, 0.1764], ["N", 0.0, 0.0, 0.1764], ["N", 0.1667, 0.3333, 0.1764], ["N", 0.3333, 0.6667, 0.1764], ["N", 0.3333, 0.1667, 0.1764], ["N", 0.5, 0.5, 0.1764], ["N", 0.6667, 0.8333, 0.1764], ["N", 0.5, 0.0, 0.1764], ["N", 0.6667, 0.3333, 0.1764], ["N", 0.8333, 0.6667, 0.1764], ["N", 0.8333, 0.1667, 0.1764], ["Ga", 0.0, 0.5, 0.2174], ["Ga", 0.1667, 0.8333, 0.2174], ["Ga", 0.0, 0.0, 0.2174], ["Ga", 0.1667, 0.3333, 0.2174], ["Ga", 0.3333, 0.6667, 0.2174], ["Ga", 0.3333, 0.1667, 0.2174], ["Ga", 0.5, 0.5, 0.2174], ["Ga", 0.6667, 0.8333, 0.2174], ["Ga", 0.5, 0.0, 0.2174], ["Ga", 0.6667, 0.3333, 0.2174], ["Ga", 0.8333, 0.6667, 0.2174], ["Ga", 0.8333, 0.1667, 0.2174], ["N", 0.1667, 0.6667, 0.2308], ["N", 0.3333, 1.0, 0.2308], ["N", 0.1667, 0.1667, 0.2308], ["N", 0.3333, 0.5, 0.2308], ["N", 0.5, 0.8333, 0.2308], ["N", 0.5, 0.3333, 0.2308], ["N", 0.6667, 0.6667, 0.2308], ["N", 0.8333, 1.0, 0.2308], ["N", 0.6667, 0.1667, 0.2308], ["N", 0.8333, 0.5, 0.2308], ["N", 0.0, 0.8333, 0.2308], ["N", 1.0, 0.3333, 0.2308], ["H", 0.3333, 1.0, 0.2521], ["H", 0.1667, 0.1667, 0.2521], ["H", 0.3333, 0.5, 0.2521], ["H", 0.5, 0.8333, 0.2521], ["H", 0.6667, 0.6667, 0.2521], ["H", 0.6667, 0.1667, 0.2521], ["H", 0.8333, 0.5, 0.2521], ["H", 0.0, 0.8333, 0.2521], ["H", 1.0, 0.3333, 0.2521], ["O", 0.4891, 0.9472, 0.8627], ["In", 0.3346, 0.387, 0.7585], ["In", 0.6392, 0.6554, 0.65], ["O", 0.6774, 0.2377, 0.8975], ["O", 0.9767, 0.165, 0.6681], ["O", 0.9961, 0.0178, 0.9621], ["O", 0.6542, 0.64, 0.8179], ["O", 0.4949, 0.4139, 0.8643], ["O", 0.4817, 0.3168, 0.7702], ["O", 0.5205, 0.6882, 0.8704], ["O", 0.02, 0.5172, 0.9595], ["O", 0.4066, 0.694, 0.6246], ["In", 0.6125, 0.7699, 0.7781], ["O", 0.378, 0.042, 0.811], ["In", 0.9978, 0.8063, 0.6504], ["O", 0.8909, 0.5006, 0.9053], ["O", 0.5263, 0.6892, 0.6916], ["Ga", 0.043, 0.1763, 0.7063], ["O", 0.1486, 0.2027, 0.742], ["In", 0.1518, 0.2057, 0.8787], ["Ga", 0.0714, 0.6431, 0.8082], ["O", 0.4987, 0.0035, 0.6226], ["O", 0.2037, 0.494, 0.7529], ["In", 0.6555, 0.1567, 0.6833], ["O", 0.8998, 0.5867, 0.7941], ["In", 0.9976, 0.6858, 0.9352], ["O", 0.6734, 0.8419, 0.9616], ["Ga", 0.0122, 0.4091, 0.745], ["Ga", 0.5208, 0.8643, 0.6409], ["Ga", 0.7847, 0.574, 0.821], ["O", 0.7516, 0.6362, 0.7196], ["In", 0.01, 0.0014, 0.7569], ["Ga", 0.5673, 0.0483, 0.896], ["O", 0.9556, 0.4261, 0.8358], ["O", 0.016, 0.2251, 0.8147], ["Ga", 0.5556, 0.562, 0.7124], ["In", 0.3677, 0.7502, 0.8807], ["O", 0.6864, 0.3274, 0.7155], ["O", 0.1128, 0.7968, 0.8328], ["O", 0.687, 0.1538, 0.816], ["O", 0.3392, 0.4131, 0.8061], ["In", 0.5627, 0.2287, 0.7965], ["O", 0.3035, 0.7919, 0.7257], ["O", 0.9745, 0.4651, 0.6247], ["O", 0.1589, 0.8325, 0.6242], ["O", 0.5036, 0.4998, 0.9623], ["O", 0.9348, 0.2521, 0.7218], ["O", 0.3752, 0.0895, 0.7277], ["Ga", 0.1811, 0.4094, 0.8221], ["O", 0.3952, 0.8526, 0.6693], ["O", 0.5832, 0.9861, 0.718], ["O", 0.2049, 0.5801, 0.8076], ["Ga", 0.0343, 0.7301, 0.8695], ["O", 0.9098, 0.9917, 0.7184], ["O", 0.5052, 0.6077, 0.751], ["In", 0.5069, 0.9555, 0.8197], ["Ga", 0.6579, 0.5054, 0.9488], ["O", 0.1632, 0.7383, 0.7735], ["O", 0.3206, 0.1831, 0.6286], ["In", 0.8327, 0.0067, 0.9363], ["O", 0.5837, 0.1295, 0.7606], ["O", 0.0504, 0.8177, 0.9017], ["O", 0.8306, 0.6561, 0.9608], ["In", 0.3312, 0.9786, 0.647], ["O", 0.0601, 0.9804, 0.7968], ["Ga", 0.9818, 0.0449, 0.8243], ["O", 0.1741, 0.9462, 0.6762], ["Ga", 0.4966, 0.4549, 0.8276], ["O", 0.4804, 0.9787, 0.964], ["O", 0.4973, 0.4811, 0.6257], ["O", 0.7957, 0.9613, 0.7705], ["O", 0.0059, 0.0047, 0.6283], ["O", 0.0077, 0.0987, 0.9092], ["O", 0.8301, 0.1727, 0.9593], ["Ga", 0.4394, 0.9663, 0.7436], ["O", 0.6291, 0.3932, 0.8232], ["O", 0.4512, 0.841, 0.7722], ["In", 0.694, 0.4297, 0.8817], ["Ga", 0.2851, 0.667, 0.7712], ["In", 0.0288, 0.4453, 0.8774], ["Ga", 0.5053, 0.3381, 0.6474], ["Ga", 0.8314, 0.9997, 0.6484], ["O", 0.183, 0.3929, 0.8603], ["O", 0.2082, 0.2058, 0.684], ["O", 0.031, 0.8449, 0.7308], ["O", 0.6879, 0.8399, 0.6258], ["O", 0.8292, 0.9308, 0.8436], ["O", 0.3875, 0.9284, 0.913], ["In", 0.1691, 0.1813, 0.9416], ["Ga", 0.8197, 0.5125, 0.7074], ["O", 0.1362, 0.3201, 0.6271], ["O", 0.8397, 0.1438, 0.6228], ["O", 0.6476, 0.9525, 0.9125], ["O", 0.552, 0.8013, 0.8171], ["O", 0.4364, 0.3762, 0.7204], ["In", 0.7641, 0.1127, 0.7493], ["Ga", 0.9598, 0.302, 0.6434], ["O", 0.886, 0.306, 0.7733], ["O", 0.1578, 0.6575, 0.8724], ["O", 0.3021, 0.2974, 0.9087], ["O", 0.145, 0.0826, 0.8452], ["Ga", 0.3307, 0.9773, 0.9462], ["Ga", 0.1119, 0.7367, 0.7364], ["Ga", 0.8767, 0.8178, 0.7077], ["O", 0.3168, 0.1298, 0.9595], ["O", 0.0508, 0.3812, 0.9162], ["Ga", 0.1967, 0.9807, 0.821], ["O", 0.6879, 0.358, 0.9597], ["O", 0.9825, 0.5487, 0.7288], ["O", 0.9093, 0.6054, 0.6748], ["Ga", 0.6578, 0.7781, 0.8444], ["O", 0.6392, 0.5281, 0.9118], ["O", 0.3169, 0.6605, 0.9642], ["Ga", 0.4568, 0.807, 0.7002], ["Ga", 0.875, 0.2762, 0.8119], ["In", 0.8443, 0.3369, 0.9352], ["O", 0.3476, 0.6153, 0.9145], ["In", 0.4916, 0.8128, 0.9423], ["Ga", 0.5215, 0.2765, 0.7351], ["O", 0.6601, 0.3484, 0.6271], ["O", 0.8469, 0.6086, 0.8573], ["O", 0.8371, 0.8319, 0.6701], ["O", 0.6716, 0.9874, 0.6658], ["O", 0.1822, 0.3543, 0.9626], ["Ga", 0.1869, 0.5033, 0.9427], ["Ga", 0.2942, 0.1081, 0.6957], ["Ga", 0.1489, 0.178, 0.6459], ["In", 0.4488, 0.5065, 0.8985], ["O", 0.8274, 0.6464, 0.626], ["Ga", 0.8333, 0.4768, 0.6449], ["O", 0.834, 0.3274, 0.6672], ["O", 0.5991, 0.4832, 0.6747], ["O", 0.166, 0.8317, 0.9607], ["O", 0.4659, 0.172, 0.6721]]}, "definitions": "The barrier for holes is the channel's valence edge less the insulator's, and that for electrons is the insulator's conduction edge less the channel's. By our own rule, the glass's valence edge passes over one filled level for every 20 anions, which in oxides usually puts it 0.2 to 0.7 eV under the highest, and with nitrogen can put it further. Its conduction edge passes over up to as many empty levels that are spread over fewer than ten atoms.", "run_times": ["r²SCAN and HSE06 on the channel's crystal (4 atoms): 11 s on 16 vCPUs (Intel Xeon).", "melt, quench and vibrations of the glass with PET-MAD, 6 runs (120 atoms): 1,058 to 2,500 s each on 4 vCPUs (AMD EPYC, Intel Xeon).", "r²SCAN relaxation of the glass in the DFT code, 6 runs (120 atoms): 243 to 666 s each on 16 vCPUs (Intel Xeon).", "levels of the glass in the DFT code, once with HSE06 and twice with dielectric-dependent PBE0, 6 runs (120 atoms): 557 to 1,065 s each on 16 vCPUs (Intel Xeon).", "melt and quench of the insulator on the channel with PET-MAD, 10 runs (302 atoms): 634 to 1,747 s each on 16 vCPUs (AMD EPYC, Intel Xeon).", "r²SCAN relaxation of the stack in the DFT code, 10 runs (392 atoms): 333 to 2,398 s each on 16 vCPUs (Intel Xeon)."]}